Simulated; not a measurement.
{"formula": "AgC2O2", "space_group": "P2_1/c", "property": "point defect", "of": {"defect": "C vacancy", "site": ["C", "4e", 0.0158, 0.5457, 0.5875]}, "method": {"name": "r²SCAN+rVV10 supercell at one k-point, searched from several starting structures in PBEsol, corrected for its size, and set against HSE06's band edges", "program": "VASP 6.6.1, with our DFT code for the band edges and the permittivity, and pydefect 0.10.1 for the correction", "known_error": "This sort of defect wasn't checked systematically, but donors' levels deeper than 0.1 eV were 0.4 eV from measured ones on average, and anion vacancies' 0.6 eV; formation energies were 0.5 eV off for Schottky and Frenkel pairs, nearly all in halides, and a like calculation of neutral oxygen vacancies was 0.8 eV off."}, "notes": ["Charges from +2 to −2 were calculated, in a supercell of 120 atoms whose images lie 11.8 Å apart. There, at one mean-value k-point, away from Γ, VASP relaxed 17 defect structures with PBEsol, and then, with r²SCAN+rVV10, the best at each charge that the defect held. A relaxation stops, often at its first step in the second functional, once it is predicted to gain under 4 meV more in the first or 8 meV in the second, and that gain is counted. One that runs out of steps may have up to 50 meV left. The size correction (after Kumagai and Oba) uses a static permittivity of 7.6 to 10.9 by axis. Of two sites it is on the one that is lowest at a charge of 0, by 0.16 eV in PBEsol. Its other charges were started only there, and on another site its levels may differ.", "Only the nearest neighbours are listed, so longer bonds may be left out.", "The remaining notes are on the crystal's structure and ground state.", "r²SCAN+rVV10 puts Cu's and Ag's filled d levels too high, so such a compound's gap is typically 0.8 to 1.5 eV too narrow, and can close."], "caution": "Some of these results are doubtful; see the notes after them.", "structure": {"cell": {"a": 3.283, "b": 6.534, "c": 11.193, "beta": 79.29}, "sites": [["Ag", "4e", 0.387, 0.0198, 0.3356], ["C", "4e", 0.0158, 0.5457, 0.5875], ["C", "4e", 0.1143, 0.1426, 0.0172], ["O", "4e", 0.0271, 0.6148, 0.6916], ["O", "4e", 0.2539, 0.1824, 0.53]], "relaxed_in": "r²SCAN+rVV10", "starting_structure": "a calculated one from the Materials Cloud three-dimensional crystals database, as copied in the data set Massive Atomic Diversity"}, "values": {"stable_charges": null, "transition_levels": null, "formation_energy_with_fermi_level_at_valence_band_top_eV": null, "formation_energy_with_fermi_level_in_mid_gap_eV": null}, "ground_state": {"method": "r²SCAN+rVV10", "program": "our DFT code", "energy_above_hull_meV_per_atom": 432, "magnetic_order": "none"}, "notes_on_the_results": {"notes": ["The band edges are HSE06's, by our DFT code, 2.8 eV apart. Aligned by the mean electrostatic potential, HSE06's valence-band top lies 0.71 eV below r²SCAN+rVV10's, and its conduction-band bottom 0.53 eV above r²SCAN+rVV10's, whose gap is 1.55 eV with the supercell's settings. Unless it is said below, a deep level stays put while those edges move, so its depth changes by that edge's shift.", "The defect's levels aren't settled, since at a charge of −2 the whole cell rearranged. Started from the same rearrangement, the perfect supercell gains nothing that matters in PBEsol, so the rearrangement is the defect's own, and reaches too far for this cell.", "The study goes on without counting those runs of the defect, so none of the numbers below is settled. That leaves no calculated state at a charge of −2, though one there may be stable. It may lie far lower, so any formation energy below may be far too high, and any charge beyond those that were calculated is a guess. As the Fermi level rises through the gap, the defect's charge goes from +1 to 0. (+1/0) lies 0.88 eV above the valence-band top and 1.90 eV below the conduction-band bottom.", "At a charge of 0, one O atom nearby moves 1.0 Å, and then has 1 C at 1.29 Å. At a charge of +1, with one unpaired electron, one O atom nearby moves 1.0 Å, and then has 1 C at 1.28 Å.", "Formation energy, not settled: 0.27 eV with the Fermi level in mid-gap (−0.62 eV at the valence-band top and 0.27 eV at the conduction-band bottom), under the conditions of growth that favour the defect most, with a chemical potential, counted from the element at 0 K, of 0.00 eV for C, in equilibrium with elemental C. Where the energy is below zero, the defect would form until it had moved the Fermi level. These energies put the crystal 432 meV per atom above its competing phases of other formulas, so it is taken as level with them, which narrows the chemical potentials' range or fixes them.", "At a charge of +1 the defect can capture an electron from the conduction-band bottom, which frees 1.90 eV. Its luminescence isn't settled, since its levels aren't, so these numbers are only for information. The atoms then move, by 4.8 amu^½ Å in mass-weighted distance, and give 0.55 eV to phonons, so the emission peaks at 1.35 eV. Of that relaxation, 0.23 eV is the correction for the cell's size, mostly for the ions' polarisation beyond it. The motion and its forces are only those within the cell. By the forces that set off that motion, the phonons' mean energy is 131 meV, and so the Huang–Rhys factor is 4.2. That makes the band 0.63 eV wide at half its height in the cold, and 0.64 eV at 300 K. The two states' parabolas cross 0.83 eV up, which is the classical barrier to capture without light. Any error in HSE06's gap passes into these energies.", "At a charge of +1, 0 and −2 at least one starting structure didn't settle, or rearranged the whole cell, and is left out.", "These further numbers aren't settled. A state at a charge of −2 isn't counted, since the whole cell rearranged. If it is counted, then by r²SCAN+rVV10's own states, at +2, +1, 0 and −2, the uncounted state at a charge of −2 misses being stable by 1.04 eV.", "The remaining notes are on the crystal's structure and ground state.", "The crystal's relaxation moved far from the starting structure.", "The crystal's strongest bonds, judged by their lengths, formed layers before its relaxation, and now form a three-dimensional network.", "Another structure of this formula, one from the Materials Project in space group C2/c, lies 8 meV per atom below the crystal."]}, "run_times": {"this_property": ["Our DFT code, r²SCAN single point (20 atoms, 42 k-points): 3 s on 16 vCPUs (AMD EPYC).", "Our DFT code, r²SCAN single point (20 atoms, 180 k-points): 21 s on 4 vCPUs (Intel Xeon 6975P-C).", "Our DFT code, r²SCAN single point with band energies, 3 runs (20 atoms): from 7 s (42 k-points, bands at 15 k-points) to 24 s (42 k-points, bands at 112 k-points) on 4 vCPUs, summing to 42 s.", "Our DFT code, HSE06 single point with band energies (20 atoms, 42 k-points, bands at 2 k-points): 52 s on 16 vCPUs (AMD EPYC).", "Our DFT code, r²SCAN DFPT Γ-point phonons, permittivity and Born charges with their ground state (20 atoms, 56 k-points, further k-points of its own for the field's response): 6 s on one H100 GPU.", "Our DFT code, r²SCAN DFPT Γ-point phonons with their ground state (20 atoms, 240 k-points): 80 s on 16 vCPUs (AMD EPYC).", "pydefect, finite-size charge corrections, 16 runs: 2 to 3 s each on 4 vCPUs, summing to 33 s.", "Its runs, timed or not, include those on the perfect crystal, and any on an element, but not those behind its hull of competing phases."]}}